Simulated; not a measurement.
{"formula": "Ce2AcNpO8", "space_group": "Pmmm", "property": "effective masses", "method": {"name": "r²SCAN without spin–orbit coupling or phonons, as the bare bands' conductivity masses, averaged over each edge's carriers at 300 K", "program": "The DFT code and BoltzTraP2 26.3.1"}, "notes": ["A carrier's mass is the harmonic mean over directions.", "The distance to the next band is the least at one k-point, among the states within 0.1 eV of the edge.", "The moments are held in their order, which a real crystal may have lost at 300 K. Another order, even of nearly the same energy, can halve or double a heavy mass.", "In reality an actinide's 5f bands are much changed by spin–orbit coupling and by correlation, which are left out, so the figures for any edge that is made of them are only a rough guide.", "The remaining notes are on the crystal's structure and ground state.", "A partly filled 5f shell has several states in r²SCAN, and a calculation can end in one that is up to 0.1 eV per atom above the lowest, with another gap and another ranking of the magnetic orders.", "The ground state's moments on neptunium are the spins alone, without the orbital moments that spin–orbit coupling brings. The real moments on neptunium, and their order, may be quite different, or they may vanish.", "r²SCAN puts the filled 5f levels of neptunium too high and the empty ones too low, so the real gap may be much wider than r²SCAN's, as it was by 1.5 to 2 eV in our tests of three dioxides.", "With spin–orbit coupling a gap in r²SCAN is usually too narrow, so it needn't be nearer the real one than the gap without.", "r²SCAN can choose the wrong magnetic order, or give one to a crystal that really has none."], "caution": "Some of these results are doubtful; see the notes after them.", "structure": {"cell": {"a": 4.039, "b": 5.513, "c": 7.585}, "sites": [["Ce", "2q", 0, 0, 0.2567], ["Ac", "1f", 0.5, 0.5, 0], ["Np", "1h", 0.5, 0.5, 0.5], ["O", "2m", 0, 0.2287, 0], ["O", "2n", 0, 0.2602, 0.5], ["O", "4v", 0.5, 0.2478, 0.2808]], "relaxed_in": "r²SCAN", "starting_structure": "a calculated one from the Alexandria database"}, "values": {"electron_mass_mₑ": 7.0, "electron_masses_by_direction_mₑ": {"along b": 5.8, "along c": 6.2, "along a": 10}, "electron_density_of_states_mass_mₑ": 5.0, "effective_density_of_conduction_states_at_300_K_per_cm3": 2.8e+20, "distance_to_the_next_conduction_band_of_its_spin_eV": 0.0, "hole_mass_mₑ": 31, "hole_masses_by_direction_mₑ": {"along b": 24, "along c": 34, "along a": 43}, "hole_density_of_states_mass_mₑ": 16, "effective_density_of_valence_states_at_300_K_per_cm3": 1.6e+21, "distance_to_the_next_valence_band_of_its_spin_eV": 0.18}, "ground_state": {"method": "r²SCAN", "program": "dft", "energy_above_hull_meV_per_atom": 51, "magnetic_order": "antiferromagnetic"}, "notes_on_the_results": {"notes": ["The gap of these bands, 0.88 eV, is well under HSE06's, 2.83, so their edges may be other states than the real ones, or have other shapes.", "The conduction band may be cerium's 4f, which r²SCAN misplaces.", "The magnetic cell is twice as large as the crystal's primitive cell. That folds the bands, so the next band can be the same one, brought from another wavevector.", "The remaining notes are on the crystal's structure and ground state.", "The crystal's relaxation began in space group P2/m with 12 atoms in the primitive cell, and ended within 0.03 Å of the higher symmetry of space group Pmmm."], "on_the_method": {"known_error": "We have no test on magnets or on bands as narrow as its electrons' and holes', whose masses depend strongly on the functional, and whose real carriers often hop as small polarons."}}, "run_times": {"this_property": ["r²SCAN single point with band energies, 7 runs (24 atoms, 128 k-points, spin-polarised): from 69 s (bands at 54 k-points) to 3.1 min (bands at 160 k-points) on 16 vCPUs (Intel Xeon), summing to 17 min.", "BoltzTraP2, band interpolation and Boltzmann transport (24 atoms, 50 bands, 153 irreducible k-points): 13 s on 4 vCPUs (Intel Xeon).", "Together these used 4.5 vCPU-hours."]}}